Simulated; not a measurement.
{"material": "amorphous Sn₇Se₇₄S₁₉", "family": "selector and phase-change alloys", "design": {"base": "Se", "second": "Sn", "second_percent": 7, "third": "S", "third_percent": 19, "fourth": null, "fourth_percent": 0}, "nominal_atomic_percent": {"S": 19.0, "Se": 74.0, "Sn": 7.0}, "method": "One cell of this glass, which learned potentials quenched from the melt and DFT then relaxed. One cell's values scatter about the glass's. The melts were cooled under a load, which was chosen to bring six trial glasses near their measured densities. So fast a quench leaves more disorder than a real glass has, and the composition may really crystallise or unmix. VASP then calculated the cells in r²SCAN+rVV10 at one k-point, without spin. A cell counts as relaxed if no force is over 0.15 eV/Å. A learned potential proposes how the ions follow a strain or a field, and directions in which it slides are pinned. That can leave one cell's modulus a fifth too high. The moduli are Voigt's averages, an upper bound. Neighbours are counted within 0.4 Å of the sum of their covalent radii but not across four-membered rings, and their means are over the atoms. The mean bond length averages each kind of bond's median. The formation energy is from the elements' crystals and molecules, whose runs had their own cutoff and k-meshes, with no correction. The electrons' responses are plain r²SCAN's. The spectrum is of independent electrons on a finer mesh, with the empty bands raised by HSE06's shift. Tauc's line is fitted where α is 100,000 to 400,000 per cm. The index is at 1550 nm, from that spectrum alone. The index leaves out the defects' absorption, below the Tauc gap or under 0.25 eV in r²SCAN. A nearly gapless cell's index can be a fifth from the others'.", "check_against_measurements": {"summary": "Against measurements on chalcogenide films and glasses, this method's mean error, and its root-mean-square error in a change, were: density 3% low and 4% (32 cases, and 1 with no value); Young's modulus 14% low and 20% (32 cases); index 7% high and 11% (18 cases); dielectric constant κ 4% high and 24% (8 cases, and 2 with no value); Tauc gap 22% low and 29% (27 cases). Over amorphous materials of all sorts, they were 1% high and 2% for 50 bond lengths, and 1% high and 13% for 53 coordination numbers. Between like materials the Tauc gap did no better than predicting no change. There were too few cases to judge dielectric constant κ. No formation energy or thermal conductivity was compared.", "properties": {"density": {"bar": "met", "least_change_taken_as_resolved": "10%"}, "Young's modulus": {"bar": "missed, with an error in a change of 20%, against a bar of 13% and 44% for predicting no change", "least_change_taken_as_resolved": "22%"}, "refractive index": {"bar": "missed, with an error in a change of 11%, against a bar of 3.5% and 22% for predicting no change", "least_change_taken_as_resolved": "13%"}, "mean bond length": {"bar": "missed, with an error in a change of 2.7% among films, against a bar of 2% and 22% for predicting no change", "least_change_taken_as_resolved": "4%"}, "mean coordination number": {"bar": "missed, with an error in a change of 13% (15% among films), against a bar of 10% and 69% for predicting no change", "least_change_taken_as_resolved": "17%"}}, "failed": {"Tauc gap, between like materials": "an error in a change of 29%, against a bar of 9% and 24% for predicting no change"}}, "atoms_in_the_cell": {"S": 19, "Se": 74, "Sn": 7}, "density_g_per_cm3": 3.957, "youngs_modulus_gpa": 12.612, "mean_coordination": 2.14, "mean_bond_length_angstrom": 2.365, "formation_energy_ev_per_atom": 0.018, "static_dielectric_constant": 7.574, "refractive_index": 2.52, "tauc_gap_ev": 1.565, "bulk_modulus_gpa": 9.698, "shear_modulus_gpa": 4.914, "electronic_dielectric_constant": 6.311, "hse06_gap_between_levels_at_gamma_ev": 1.907, "failures": [], "structure_from_the_learned_potential": {"cubic_cell_side_angstrom": 14.479, "positions_angstrom": {"S": [[9.686, 0.107, 8.461], [2.571, 6.528, 10.437], [2.992, 12.167, 9.585], [11.536, 6.441, 7.08], [9.783, 3.451, 10.215], [1.443, 4.61, 3.038], [10.401, 11.746, 0.972], [8.173, 11.871, 12.705], [4.983, 1.306, 0.996], [5.034, 6.024, 14.337], [10.944, 9.704, 1.149], [5.373, 10.124, 13.566], [9.885, 5.154, 0.165], [11.238, 6.306, 3.435], [4.166, 13.745, 10.244], [10.492, 10.539, 4.542], [4.649, 12.008, 13.173], [5.851, 1.55, 5.11], [4.911, 7.619, 7.988]], "Se": [[13.63, 14.053, 1.866], [13.502, 5.793, 7.884], [11.672, 9.755, 8.247], [13.561, 8.489, 4.861], [1.697, 2.684, 2.047], [12.684, 11.783, 7.643], [12.941, 0.109, 12.079], [11.761, 7.716, 12.626], [14.075, 0.511, 8.797], [1.055, 0.754, 5.189], [7.825, 1.211, 8.185], [5.322, 12.474, 2.114], [5.901, 7.486, 4.314], [7.88, 1.465, 5.727], [3.85, 8.855, 1.615], [4.634, 6.257, 9.801], [6.085, 1.873, 10.962], [8.61, 7.822, 7.971], [1.13, 1.938, 9.916], [1.58, 7.876, 13.677], [3.657, 1.065, 13.707], [10.94, 2.412, 3.568], [6.561, 8.967, 8.387], [2.574, 5.945, 6.154], [9.449, 7.319, 4.25], [7.062, 11.022, 5.356], [1.405, 13.667, 1.375], [9.527, 2.787, 12.289], [4.283, 11.63, 7.875], [2.729, 9.775, 5.042], [5.054, 4.92, 1.762], [14.373, 3.739, 10.871], [13.913, 10.875, 11.608], [10.904, 13.335, 12.368], [1.982, 4.208, 7.623], [10.384, 0.311, 2.773], [8.504, 6.585, 13.511], [10.624, 4.398, 6.85], [3.676, 0.676, 8.626], [6.576, 4.71, 6.629], [13.11, 9.935, 1.328], [14.025, 4.583, 4.18], [8.062, 4.801, 9.923], [7.919, 1.023, 12.099], [1.231, 9.342, 8.326], [1.656, 11.504, 0.479], [12.778, 2.044, 7.594], [5.125, 3.771, 5.139], [6.893, 6.018, 2.752], [11.319, 6.436, 1.208], [6.003, 9.261, 11.663], [2.772, 1.425, 3.744], [8.331, 9.965, 11.68], [13.1, 3.551, 14.454], [11.991, 11.969, 3.785], [0.515, 3.815, 13.125], [6.68, 5.165, 13.137], [10.957, 12.021, 10.445], [12.951, 6.834, 10.771], [8.99, 6.942, 10.123], [4.242, 13.744, 6.741], [8.309, 11.45, 0.452], [8.864, 3.471, 3.116], [9.235, 11.583, 6.052], [2.495, 8.446, 11.605], [5.896, 12.853, 4.368], [2.474, 11.767, 12.776], [1.604, 11.824, 4.823], [6.489, 14.207, 0.978], [8.995, 12.591, 9.284], [5.679, 9.381, 2.96], [10.1, 0.778, 0.481], [2.166, 8.415, 3.249], [4.423, 2.82, 12.376]], "Sn": [[13.642, 9.106, 9.773], [8.703, 4.996, 5.164], [13.739, 10.975, 5.425], [13.757, 9.092, 13.455], [12.644, 1.019, 14.43], [0.596, 7.524, 6.654], [0.208, 2.998, 6.129]]}}, "structure_relaxed_by_dft": {"cubic_cell_side_angstrom": 14.513, "positions_angstrom": {"S": [[10.154, 0.101, 7.885], [2.574, 6.627, 10.533], [2.806, 11.89, 9.798], [11.641, 6.455, 7.035], [9.946, 3.547, 10.36], [1.48, 4.661, 2.913], [10.268, 11.69, 1.017], [8.034, 11.984, 12.73], [5.192, 1.631, 0.616], [4.944, 5.849, 14.402], [10.86, 9.667, 1.154], [5.365, 10.11, 13.676], [9.816, 5.088, 0.249], [11.255, 6.244, 3.468], [3.85, 13.453, 10.485], [10.328, 10.638, 4.563], [4.514, 11.962, 13.348], [5.498, 1.863, 6.361], [4.877, 7.682, 8.091]], "Se": [[13.606, 14.363, 2.052], [13.607, 5.788, 7.849], [11.577, 9.828, 8.162], [13.408, 8.533, 4.875], [1.981, 2.744, 2.0], [12.726, 11.821, 7.656], [13.025, 0.007, 12.245], [11.691, 7.546, 12.606], [14.29, 0.472, 8.616], [1.713, 0.834, 5.269], [8.764, 1.759, 7.778], [5.178, 12.878, 1.956], [5.818, 7.762, 4.254], [7.394, 0.873, 5.947], [3.608, 8.816, 1.495], [4.638, 6.377, 9.928], [6.479, 1.619, 10.561], [8.557, 7.821, 8.086], [1.364, 1.845, 9.749], [1.343, 7.677, 13.736], [3.903, 1.245, 13.363], [10.846, 2.64, 3.499], [6.541, 9.072, 8.43], [2.587, 6.13, 5.984], [9.572, 7.345, 4.401], [6.794, 11.297, 5.028], [1.335, 14.064, 1.405], [9.636, 2.761, 12.384], [4.079, 11.102, 8.083], [2.553, 9.749, 4.951], [5.096, 4.94, 1.895], [0.408, 3.588, 10.964], [13.834, 10.758, 11.568], [10.951, 13.306, 12.468], [2.154, 4.407, 7.538], [10.375, 0.456, 2.868], [8.458, 6.515, 13.64], [10.686, 4.416, 7.028], [3.872, 0.128, 8.574], [6.563, 5.225, 6.628], [13.042, 9.869, 1.239], [14.125, 4.374, 4.098], [8.12, 4.765, 10.069], [8.204, 0.902, 11.934], [1.112, 9.307, 8.355], [1.684, 11.776, 0.998], [13.05, 2.056, 7.407], [5.335, 3.782, 5.241], [6.848, 6.212, 2.828], [11.269, 6.395, 1.247], [5.916, 9.29, 11.744], [3.252, 1.74, 3.727], [8.188, 10.222, 11.488], [13.206, 3.477, 14.362], [11.87, 12.049, 3.79], [0.711, 3.041, 13.256], [6.639, 5.083, 13.216], [10.886, 12.157, 10.432], [12.936, 6.736, 10.721], [8.904, 6.977, 10.266], [5.327, 13.088, 7.618], [8.208, 11.422, 0.398], [8.66, 3.525, 3.372], [8.936, 11.654, 5.942], [2.499, 8.457, 11.858], [5.513, 13.187, 4.245], [2.319, 11.683, 13.24], [1.5, 11.85, 4.74], [6.553, 14.433, 0.81], [9.137, 13.022, 9.129], [5.409, 9.562, 2.778], [9.99, 0.707, 0.533], [1.905, 8.44, 3.16], [4.743, 2.728, 11.771]], "Sn": [[13.484, 9.029, 9.708], [8.794, 5.079, 5.383], [13.647, 11.028, 5.379], [13.628, 8.984, 13.409], [12.508, 1.008, 0.012], [0.541, 7.573, 6.585], [0.538, 2.994, 6.074]]}}, "run_times": ["melt and quench on a learned NEP in LAMMPS, and an anneal on PET-MAD-S 1.6, 6 runs (100 atoms): 796 to 1,321 s each on 4 vCPUs (AMD EPYC, Intel Xeon).", "r²SCAN+rVV10 relaxation in VASP, 6 runs (100 atoms): 1,317 to 3,665 s each on 16 vCPUs (AMD EPYC, Intel Xeon).", "r²SCAN response to a field in VASP, 4 runs (100 atoms): 1,843 to 4,158 s each on 16 vCPUs (AMD EPYC, Intel Xeon).", "r²SCAN+rVV10 force constants in VASP, 4 runs (100 atoms): 521 to 1,025 s each on 16 vCPUs (AMD EPYC, Intel Xeon).", "r²SCAN+rVV10 elastic constants in VASP, 6 runs (100 atoms): 988 to 2,553 s each on 16 vCPUs (AMD EPYC, Intel Xeon).", "HSE06 levels in VASP, 4 runs (100 atoms): 239 to 290 s each on 16 vCPUs (AMD EPYC).", "r²SCAN optical spectrum in VASP, 4 runs (100 atoms): 475 to 911 s each on 16 vCPUs (AMD EPYC, Intel Xeon)."]}